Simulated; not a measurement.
{"formula": "Y2RuAu", "space_group": "Fm-3m", "property": "Mössbauer parameters", "of": {"nucleus": "99Ru"}, "method": {"name": "r²SCAN", "program": "dft", "known_error": "In our tests its isomer shifts missed 11 measured ones by 0.06 mm/s on average, of a range of 1.9."}, "notes": ["The parameters are for atoms at rest. Velocities are for the γ ray of 89.4 keV.", "The isomer shift is against Ru metal, from the density at the nucleus by a straight line that is fitted to the measured shifts of 11 sites. Four of those are complex ions, which we calculated in salts of our own choice.", "The values leave out spin–orbit coupling."], "structure": {"cell": {"a": 6.975}, "sites": [["Y", "8c", 0.25, 0.25, 0.25], ["Ru", "4a", 0, 0, 0], ["Au", "4b", 0.5, 0.5, 0.5]], "relaxed_in": "r²SCAN", "starting_structure": "a calculated one from the Materials Project"}, "values": {"sites": {"Ru": {"isomer_shift_mm_per_s": -0.01, "quadrupole_coupling_mm_per_s": 0}}}, "ground_state": {"method": "r²SCAN", "program": "dft", "energy_above_hull_meV_per_atom": 74, "magnetic_order": "none"}, "notes_on_the_results": {"notes": ["By Löwdin's projections, Ru's d orbitals hold 7.63 electrons. These counts move charge from anions to cations, so they compare only between sites with like neighbours, and to about 0.03 electron.", "The remaining notes are on the crystal's structure and ground state.", "The crystal lies 74 meV per atom above another structure of this formula, one from Alexandria in space group P4/mmm."]}, "run_times": {"this_property": ["r²SCAN single point with electric field gradients, 2 runs (4 atoms): 19 s (17×17×17 k-mesh) and 38 s (23×23×23 k-mesh) on 4 vCPUs (Intel Xeon).", "r²SCAN single point (4 atoms, 14×14×14 k-mesh): 15 s on 4 vCPUs (Intel Xeon).", "Together these used 4.8 vCPU-minutes."]}}